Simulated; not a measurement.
{"formula": "CeOsSi", "space_group": "P4/nmm", "property": "Mössbauer parameters", "of": {"nucleus": "189Os"}, "method": {"name": "r²SCAN", "program": "dft", "known_error": "These runs use the DFT code's usual PAW data, as the ground state did."}, "notes": ["The parameters are for atoms at rest. Velocities are for the γ ray of 36.2 keV. The coupling is eQVzz, for the ground level's tabulated quadrupole moment Q of +860 mb (Stone, IAEA, INDC(NDS)-0833, 2021).", "The hyperfine field rests on the calculated magnetic order, leaves out its orbital and dipolar parts, which can be as large, and isn't given as a value. It has hardly been tested at this nucleus, and may be several times off.", "The isomer shift is against a source of ¹⁸⁹Ir, from the density at the nucleus by a straight line that is fitted to the measured shifts of 5 sites. So few sites, none of them in an alloy, make the known error itself unsure, and three of them are complex ions, which we calculated in salts of our own choice. We haven't compared this nucleus's calculated couplings with measured ones.", "Spin–orbit coupling is left out, which can move the gradients at and beside Ce and Os. In our tests it moved some heavy elements' by next to nothing, and Bi's in Bi₂Se₃ by over half.", "The gradients are those of the magnetic state, whose order, uneven filling of the orbitals or slight distortion can give a site a gradient or an asymmetry that the structure's symmetry forbids.", "The remaining notes are on the crystal's structure and ground state.", "A real form can lie above another if it is made at high pressure or temperature. DFT can also misrank two forms, as r²SCAN puts rutile above anatase, and hcp Co above bcc.", "r²SCAN leaves the 4f electron of trivalent Ce at the Fermi level, which can make an insulator a metal. A partly filled 4f shell has several states in r²SCAN, and a calculation can end in one that is up to 0.1 eV per atom above the lowest.", "r²SCAN can give a metal moments that are too large, or that the real one lacks, and can choose the wrong order."], "caution": "The crystal's structure or ground state is in some doubt; see the notes after the results.", "structure": {"origin_choice": 2, "cell": {"a": 4.215, "c": 6.901}, "sites": [["Ce", "2c", 0.25, 0.25, 0.3181], ["Os", "2a", 0.75, 0.25, 0], ["Si", "2c", 0.25, 0.25, 0.8224]], "relaxed_in": "r²SCAN", "starting_structure": "a measured one from the Crystallography Open Database"}, "values": {"sites": {"Os": {"isomer_shift_mm_per_s": -0.18, "quadrupole_coupling_mm_per_s": 7.2, "Vzz_1e21_V_per_m2": 10.1, "asymmetry": 0, "Vzz_axis": "along c", "contact_hyperfine_field_T": null}}}, "ground_state": {"method": "r²SCAN", "program": "dft", "energy_above_hull_meV_per_atom": 19, "magnetic_order": "antiferromagnetic", "kind_of_order_is_decided_in_this_method": false}, "notes_on_the_results": {"notes": ["At Os the calculation gives a contact hyperfine field of zero.", "By Löwdin's projections in the DFT code, Os's d orbitals hold 7.14 electrons, and dxy + dx²−y² − (dxz + dyz)/2 − dz² is −0.17, with z along the axis of Vzz. These counts move charge from anions to cations, so they compare only between sites with like neighbours, and to about 0.03 electron. A positive imbalance makes Vzz more positive, but uneven p orbitals, which aren't counted, often outweigh it.", "The remaining notes are on the crystal's structure and ground state.", "The crystal lies 19 meV per atom above another structure of this formula, one from Alexandria in space group Pnma.", "The magnetic order is undecided, since the lowest states are too close to rank with confidence."]}, "run_times": {"this_property": ["r²SCAN single point with electric field gradients (12 atoms, 726 k-points, spin-polarised): 6.1 min on 4 vCPUs (Intel Xeon).", "r²SCAN single point with electric field gradients on a coarser k-mesh as a check (12 atoms, 392 k-points, spin-polarised): 3.6 min on 4 vCPUs (Intel Xeon).", "r²SCAN single point (12 atoms, 392 k-points, spin-polarised): 38 s on 16 vCPUs (AMD EPYC).", "Together these used 49 vCPU-minutes."]}}